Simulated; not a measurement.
{"formula": "NaPb3", "space_group": "Pm-3m", "property": "surface energy and work function", "of": {"face": "(1 0 0)", "termination": "half a plane of NaPb, with 2 Pb at 2.45 Å beneath it as cut"}, "method": {"name": "r²SCAN on a slab", "program": "dft", "known_error": "In our r²SCAN tests, work functions were 0.2 eV too low on average and up to 0.7 (37 faces of 16 crystals), and five elements' mean surface energies within 21% of measurement; compounds' are untested."}, "notes": ["The surface stress is rough: in our test on one face of a metal, it went from 0.8 to 1.9 N/m with the mesh and the thickness.", "The cut leaves half of one plane on each side, and a face that ends in a whole plane can have very different values.", "The cut breaks 25.0 Na–Pb (3.46 Å) and 16.7 Pb–Pb (3.46 Å) bonds per nm², for the two new faces together.", "The slab is bare and stoichiometric. A learned potential (PET-OMat) chose its cut and starting positions, from which r²SCAN relaxed it. A reconstruction may have been missed, and no other thickness was tried.", "The values leave out spin–orbit coupling."], "values": {"surface_energy_J_per_m2": 0.42, "work_function_eV": 3.19, "tensile_surface_stress_averaged_over_directions_N_per_m": 0.4, "outer_atoms_move_out_from_slab_middle_A": {"Na": -0.25, "Pb": -0.25}}, "structure": {"cell": {"a": 4.895}, "sites": [["Na", "1a", 0, 0, 0], ["Pb", "3c", 0, 0.5, 0.5]], "relaxed_in": "r²SCAN", "starting_structure": "a measured one from the Crystallography Open Database", "slab": {"atoms": 24, "thickness_A": 14.7, "surface_cell": {"a": 6.92, "b": 6.92, "gamma": 90.0}}}, "ground_state": {"method": "r²SCAN", "program": "dft", "energy_above_hull_meV_per_atom": 0, "magnetic_order": "none"}, "notes_on_the_results": {"notes": ["Another cut of this face gives 0.34 J/m², as the mean of its two sides.", "The remaining notes are on the crystal's structure and ground state.", "An estimate puts this formula's other structure higher. It rests on a stored DFT result in the DFT code's r²SCAN."]}, "run_times": {"this_property": ["The learned potential PET-OMat, first guess at the structure, which DFT may not use (4 atoms): 9 s on 4 vCPUs (AMD EPYC).", "The learned potential PET-OMat, screening and relaxations of candidate slabs, 3 runs (at most 112 atoms): from 27 s (1 face) to 1.8 min (9 faces) on 16 vCPUs (AMD EPYC), summing to 2.7 min.", "r²SCAN relaxation in a fixed cell, 5 runs (cell with vacuum): from 11 s (12 atoms, 64 k-points, 5 steps) to 38 s (20 atoms, 48 k-points, 5 steps) on 16 vCPUs (AMD EPYC), summing to 1.9 min.", "r²SCAN single point, 4 runs (cell with vacuum): from 13 s (24 atoms, 64 k-points) to 34 s (40 atoms, 48 k-points) on 16 vCPUs (AMD EPYC), summing to 1.7 min.", "r²SCAN single point, 6 runs: from 23 s (4 atoms, 2,016 k-points) to 80 s (8 atoms, 912 k-points) on 4 vCPUs (Intel Xeon), summing to 4.6 min.", "Together these used 2.0 vCPU-hours.", "These runs were for 5 cuts of its faces together."]}}